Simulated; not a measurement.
{"formula": "Sr2SiF8", "space_group": "C2/m", "property": "spin–orbit splittings at the band edges", "method": {"name": "r²SCAN with spin–orbit coupling", "program": "dft", "known_error": "In our tests on 11 semiconductors with no atom heavier than tellurium, r²SCAN's split-off energies were typically 5% under the measured ones (in Carrier and Wei, arXiv:cond-mat/0403409), while its gaps are usually too narrow, and its spin splittings have had only one test against measurement (Sakano et al., arXiv:1205.3005)."}, "notes": ["The bands, and so the gap, were made self-consistent with spin–orbit coupling, with no atom moved.", "The crystal has an inversion, which with time reversal keeps every level twofold, so no band's spins are split.", "The remaining notes are on the crystal's structure and ground state.", "The gap of a halide in r²SCAN is typically 25 to 35% too narrow, by our tests."], "values": {"r²SCAN_gap_without_the_coupling_eV": 7.59, "r²SCAN_gap_with_the_coupling_eV": 7.59, "valence_top_at": "Γ", "conduction_bottom_at": "Γ", "valence_spin_splitting_meV": 0, "valence_spin_splitting_coefficient_α_eV_Å": 0, "conduction_spin_splitting_meV": 0, "conduction_spin_splitting_coefficient_α_eV_Å": 0}, "structure": {"cell": {"a": 9.675, "b": 7.339, "c": 4.643, "beta": 109.6}, "sites": [["Sr", "4i", 0.333, 0, 0.6467], ["Si", "2a", 0, 0, 0], ["F", "4i", 0.1063, 0, 0.7849], ["F", "4i", 0.4056, 0, 0.1954], ["F", "8j", 0.1106, 0.1637, 0.2301]], "relaxed_in": "r²SCAN", "starting_structure": "a calculated one from the Alexandria database"}, "ground_state": {"method": "r²SCAN", "program": "dft", "energy_above_hull_meV_per_atom": 37, "magnetic_order": "none"}, "notes_on_the_results": {"notes": ["Without the coupling, neither edge is a threefold level that lies clear of the other bands, so no split-off energy is given."]}, "run_times": {"this_property": ["r²SCAN+SOC single point with band energies (11 atoms, 60 k-points, with a search for the band edges over many further k-points): 13 s on 16 vCPUs (Intel Xeon)."]}}